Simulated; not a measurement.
{"formula": "Ba2ScTeO6", "space_group": "Fm-3m", "property": "optical response and colour of a metal", "method": {"name": "r²SCAN", "program": "dft", "known_error": "In our tests on 21 metals, its reflectance near 633 nm missed the measured one by 4 percentage points in the median, but by 19 to 28 in copper, TiN and AuAl₂, and in an earlier test by 38 in VN."}, "notes": ["The spectrum is that of independent particles, without local fields or spin–orbit coupling. The free electrons' damping isn't calculated, but taken as 0.1 eV. The transitions between bands are smeared by 0.1 eV, and their lifetimes, which would smooth peaks and dips, are left out.", "A reflectance is a flat surface's at normal incidence, and the colour is that of its mirror reflection in daylight. They and ε are means over polarisations. The film is free-standing and has that mean ε, and the sunlight is AM1.5G. The sphere is far smaller than the wavelength, and a value for a range is a mean over photon energy.", "The lowest plasmon is taken as the first energy at which ε₁ rises through zero with an ε₂ under 2, or under 5 if that zero is sharp. The strongest peak of energy loss can lie far higher."], "caution": "The crystal's structure or ground state is in some doubt; see the notes after the results.", "values": {"unscreened_plasma_energy_of_free_electrons_eV": 2.42, "lowest_plasmon_eV": 1.11, "interband_onset_eV": 3.23, "width_of_clear_window_above_plasmon_eV": 2.12, "reflectance_percent": {"450 nm": 14, "550 nm": 11, "633 nm": 9, "650 nm": 9}, "permittivity_at_633_nm": {"ε1": 3.4, "ε2": 0.08}, "interband_ε2": {"0.5 eV": 0.0, "0.75 eV": 0.0, "1 eV": 0.0, "1.25 eV": 0.0, "1.5 eV": 0.0, "2 eV": 0.0, "3 eV": 0.24, "5 eV": 0.95}, "colour_CIELAB": {"L*": 39, "a*": -1, "b*": -8, "C*": 8}, "sunlight_absorbed_by_an_opaque_piece_percent": 79, "daylight_through_a_10_nm_film_percent": 97, "absorption_of_a_small_sphere_in_water_um2_per_um3": {"400 to 700 nm": 0.52, "700 to 1350 nm": 3.6}, "mean_interband_ε2_from_800_to_2500_nm": 0.0}, "structure": {"cell": {"a": 8.328}, "sites": [["Ba", "8c", 0.25, 0.25, 0.25], ["Sc", "4a", 0, 0, 0], ["Te", "4b", 0.5, 0.5, 0.5], ["O", "24e", 0.253, 0, 0]], "relaxed_in": "r²SCAN", "starting_structure": "a calculated one from the Open Quantum Materials Database"}, "ground_state": {"method": "r²SCAN", "program": "dft", "energy_above_hull_meV_per_atom": 93, "magnetic_order": "none", "kind_of_order_is_decided_in_this_method": false}, "notes_on_the_results": {"notes": ["With the transitions between bands, the lowest plasmon lies at 1.11 eV, where the mean ε₁ rises through zero and ε₂, with the free electrons' part, is 0.42.", "Up to 8 eV, the mean ε₂ of the transitions between bands has local peaks of 3.4 at 3.9 eV, 4.9 at 5.9 eV, 5.0 at 6.5 eV and 5.9 at 7.4 eV. It first reaches 1 at 3.23 eV. It stays under 1 from the plasmon up to 3.23 eV, which is a clear window of 2.12 eV.", "Between 0.5 and 5 eV, a small sphere of it in water absorbs with its most prominent peak at 0.85 eV, where its cross-section for each volume is 93 μm² per μm³ and ε is −3.3 + 0.94i. The sphere's plasmon needs ε₁ near −3.5 and a small ε₂.", "The remaining notes are on the crystal's structure and ground state.", "The magnetic order is undecided, since the lowest states are too close to rank with confidence.", "By the formula's charges, its Te has a partly filled s shell, so in the real crystal those ions may split into two valences and open a gap. In our tests BaBiO₃, SrBiO₃ and BiO₂ were metals with one Bi site, but had gaps in lower forms with two."]}, "run_times": {"this_property": ["r²SCAN single point with independent-particle optics (10 atoms, 432 k-points, 102 bands, k·p interpolation between the k-points): 27 s on 4 vCPUs (AMD EPYC)."]}}